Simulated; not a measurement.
{"step": "Ta(CH3O)4(NH)* + H* → Ta(CH3O)3(NH)* + CH3OH*", "face": "ε-TaN(10-11)", "about": "Part of a network of reactions for the thermal atomic layer deposition of TaN on itself. The slab was cut from the crystal at rev-vdW-DF2's lattice (a = 5.210, c = 2.913 Å), and is 9.2 Å thick, with its lowest 58% of atoms held and N outermost. In rev-vdW-DF2 it had the lowest surface energy of 12 endings with the film's own formula, of 4 low-index faces that aren't polar, each in its smallest cell. In rev-vdW-DF2's tests of this slab with Cl, CO and an adatom, a finer k-mesh than the energies' moved an energy of adsorption by up to 0.02 eV (0.7%), a wider cell (where the site was the same) by 0.006 eV (0.3%), and more held layers by 0.03 eV (1.1%), where the percentages are of those energies' mean size. Vibrations are taken on a rigid slab, so by the reduced mass the stretch of a bond to one of its N, other than H's, can be a quarter or more too low. The film is taken to be this form of the crystal, though it may grow in another, or be amorphous.", "method": "Plane-wave PAW DFT in our DFT code. rev-vdW-DF2 made the structures and vibrations, from starts that learned potentials proposed, and r²SCAN+rVV10, optB88-vdW and RPBE are single points on those structures. optB88-vdW is close kin to rev-vdW-DF2, so their agreement shows little, and RPBE has no dispersion, so it binds large fragments too weakly. A star marks what is adsorbed. Each fragment is alone in its cell on a clean face, where a film that grows is crowded and rough. Energies are electronic, with no zero-point energy unless they say so. The slab is Ta84N84, with its lowest 98 atoms held, in a cell of 1.96 nm² by 27.5 Å, with a dipole correction. Its k-mesh is 2×2 shifted for structures and 2×2 shifted for energies, which are extrapolated from a Gaussian smearing of 0.2 eV. Each energy had a search for lower electronic states. rev-vdW-DF2's also tested for a magnet, and the other methods have spin only where it found one. Wavenumbers are with the slab held still, so by the reduced mass the stretch of a bond to one of its atoms is too low, by up to about half where that atom is much the lighter. Reactants and products are each at their lowest found, and apart, from runs that aren't among those timed here. Atoms count as bonded within 1.22 times the sum of their covalent radii plus 0.1 Å, and hollows of different stacking aren't told apart.", "search": "The learned potential PET-MAD began 36 scans and 80 guesses with the bonds half made, and refined the lowest, which it also tried at 24 other places. Another learned potential climbed from 32 copies of the lowest tops. DFT tried 1 of the lowest paths, and a lower one may exist. Moves between sites and conformers are taken to be faster than the step. One calculator jumped between all these structures, which is the likely cause of any warning on its trajectory's energy.", "known_errors": ["Against 15 barriers of small molecules on Ru, Rh, Ir and NiAl, derived from measurements (three are those of functionals that match molecular beams, one of them RPBE), the mean absolute error was 0.41 eV (46% of the mean size) in rev-vdW-DF2, 0.50 (55%) in r²SCAN+rVV10, 0.35 (39%) in optB88-vdW and 0.16 (18%) in RPBE. On average rev-vdW-DF2 put the 7 from the gas 0.56 eV (77%) too low, the 5 splittings on the surface 0.29 eV (31%) too low and the 3 recombinations 0.28 eV (22%) too high. In rev-vdW-DF2, 29 differences between them of over 0.2 eV (0.87 on average) were 58% off, and 86% had the right sign. So rev-vdW-DF2 missed our pass mark (0.2 eV and 25%, with differences under 50% off and 85% right in sign). RPBE met it. Trends between faces are barely tested. No measured case had a halogen, a precursor or a large ligand, or was on Mo or a silicide.", "In all 26 whole reactions that were checked against tabulated enthalpies (of metal halides, carbonyls and RuO₄), all four methods put the way from the gaseous precursor to the film too far uphill, by a mean 1.6 to 1.9 eV a molecule (47% to 57% of the mean size). Their spread doesn't show this error, and how it's shared among the steps is unknown.", "A random 162 steps were searched again on PET-MAD alone, about three times as hard and from another seed. In rev-vdW-DF2 its top was over 0.1 eV lower (about 14% of a typical barrier) in 24, and that much higher in 11. Only 10 of the lower ones were converged saddles that lead to the products, and those were at most 0.5 eV lower.", "As a test of the program alone, VASP made r²SCAN+rVV10 single points on the same structures for 1099 steps of smaller fragments without spin. Its barriers differed from our DFT code's by a mean 0.004 eV (0.6% of their mean size), and by at most 0.03."], "outcome": "On the lowest proposed path DFT couldn't converge this step's saddle, so the barrier is only an estimate, which may be too high or too low. The top is no stationary point: DFT relaxed it with its reacting coordinates held where PET-MAD's path was highest, and with springs on any other bond within the adsorbate that was about to part. Its distances from the slab were held too, as a first relaxation slid away from that point or was otherwise unsound. ", "reaction_energy_eV": {"rev-vdW-DF2": 0.65, "r²SCAN+rVV10": 0.71, "optB88-vdW": 0.69, "RPBE": 0.27, "range": "0.44 eV, 76% of their mean size (0.06 eV without RPBE)", "signs": "agree"}, "in_rev-vdW-DF2": {"apart": {"Ta(CH3O)4(NH)*": "Ta to 2 N and 4 Ta; O to 1 Ta (×3); N to 2 Ta", "H*": "H to 2 Ta", "Ta(CH3O)3(NH)*": "Ta to 2 N and 4 Ta; O to 1 Ta (×2); N to 2 Ta", "CH3OH*": "O to 1 Ta"}, "at_the_top": {"bonds_to_the_slab_Å": {"Ta1–N(s)": [2.09, 2.13], "Ta1–Ta(s)": [2.77, 3.28, 3.29, 3.41], "O11–Ta(s)": [1.98], "O16–Ta(s)": [2.22], "O21–Ta(s)": [2.08], "N22–Ta(s)": [2.14, 2.25], "H24–Ta(s)": [1.97, 2.08]}, "own_bonds_Å": {"Ta1–O6": 1.9, "C2–O6": 1.41, "C7–O11": 1.45, "Ta1–O16": 2.07, "C12–O16": 1.43, "Ta1–O21": 2.15, "C17–O21": 1.44, "Ta1–N22": 2.11}, "bader_charge_e": -1.22, "bader_charges_e": {"Ta1": 2.53, "C2": 0.53, "O6": -1.13, "C7": 0.44, "O11": -1.05, "C12": 0.48, "O16": -1.18, "C17": 0.46, "O21": -1.2, "N22": -1.43}, "work_function_eV": {"clean": 4.27, "with_it": 3.59}, "d_band_centre_of_the_bonded_atoms_when_clean_eV": 0.9, "largest_move_of_a_slab_atom_Å": 0.22}}, "notes": ["Whatever has over nine atoms other than H is in a wider cell than the rest. Each energy is taken against its own cell's clean slab."], "run_times": ["a search for a fragment's poses with the learned potential PET-MAD (191 atoms): 2,889 s on 16 vCPUs (AMD EPYC).", "a search for a step's saddles with the learned potential PET-MAD (192 atoms): 9,208 s on 16 vCPUs (AMD EPYC).", "rev-vdW-DF2 search for a saddle and its ends in our DFT code, with the learned potential PET-MAD choosing the steps, 3 runs (192 atoms): 5,355 to 24,240 s each on 16 vCPUs (AMD EPYC).", "rev-vdW-DF2 relaxation of a slab in our DFT code (168 atoms): 202 s on 16 vCPUs (Intel Xeon).", "a run of our DFT code that needed more memory, 2 runs (168 to 192 atoms): 312 to 350 s each on 16 vCPUs (AMD EPYC).", "rev-vdW-DF2 single point on a slab in our DFT code, with a search for lower electronic states, 2 runs (168 to 192 atoms): 537 to 890 s each on 32 vCPUs (AMD EPYC).", "r²SCAN+rVV10 single point on a slab in our DFT code, with a search for lower electronic states, 2 runs (168 to 192 atoms): 564 to 1,000 s each on 16 vCPUs (AMD EPYC, Intel Xeon).", "optB88-vdW single point on a slab in our DFT code, with a search for lower electronic states, 2 runs (168 to 192 atoms): 343 to 496 s each on 16 vCPUs (AMD EPYC, Intel Xeon).", "RPBE single point on a slab in our DFT code, with a search for lower electronic states, 2 runs (168 to 192 atoms): 189 to 431 s each on 16 vCPUs (AMD EPYC, Intel Xeon).", "rev-vdW-DF2 single point on a slab in our DFT code, with a search for lower electronic states (168 atoms): 192 s on 16 vCPUs (AMD EPYC).", "searches for saddles and their ends with a learned potential, and not DFT (192 atoms): 37 s on one shared H100.", "rev-vdW-DF2 relaxation of a held top in our DFT code, with the learned potential PET-MAD choosing the steps (192 atoms): 659 s on 16 vCPUs (AMD EPYC).", "rev-vdW-DF2 force constants of an adsorbate by finite differences in our DFT code, 4 runs (192 atoms): 3,604 to 7,560 s each on 16 vCPUs (AMD EPYC, Intel Xeon)."]}